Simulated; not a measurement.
{"formula": "BiAuIn4Se8", "space_group": "R3m", "property": "Mössbauer parameters", "of": {"nucleus": "197Au"}, "method": {"name": "r²SCAN+rVV10", "program": "dft", "known_error": "Those of linear gold(I) were 11 to 38% too small, and those of square-planar gold(III) up to 1.9 mm/s off, most of all where the measured one is near zero."}, "notes": ["Spin–orbit coupling is left out, which can move the gradients at and beside Bi, Au and In. In our tests it moved some heavy elements' by next to nothing, and Bi's in Bi₂Se₃ by over half.", "The line was fitted to shifts from −1.47 to +2.45 mm/s, so one outside that range may be further off.", "The remaining notes are on the crystal's structure and ground state.", "The ground state's two gaps alone don't show whether spin–orbit coupling has inverted the bands.", "Without spin–orbit coupling, the gap in r²SCAN+rVV10 of a compound of Pb, Bi or Po can be far wider than the real one, as it is in PbTe and Bi₂Te₃."], "structure": {"cell": {"a": 8.104, "c": 19.888}, "sites": [["Bi", "3a", 0, 0, 0], ["Au", "3a", 0, 0, 0.3638], ["In", "3a", 0, 0, 0.6175], ["In", "9b", 0.1736, 0.8264, 0.8255], ["Se", "3a", 0, 0, 0.2366], ["Se", "3a", 0, 0, 0.7522], ["Se", "9b", 0.1636, 0.8364, 0.0836], ["Se", "9b", 0.1732, 0.8268, 0.5693]], "relaxed_in": "r²SCAN+rVV10", "starting_structure": "a calculated one from the Alexandria database"}, "values": {"sites": {"Au": {"isomer_shift_mm_per_s": null, "quadrupole_splitting_mm_per_s": -0.84, "Vzz_1e21_V_per_m2": -7.91, "asymmetry": 0, "Vzz_axis": "along c (towards a neighbouring Se)"}}}, "ground_state": {"method": "r²SCAN+rVV10", "program": "dft", "energy_above_hull_meV_per_atom": 46, "magnetic_order": "none"}, "notes_on_the_results": {"notes": ["The parameters are for atoms at rest. Velocities are for the γ ray of 77.3 keV. The splitting has the sign of eQVzz, for the ground level's tabulated quadrupole moment Q of +547 mb (Stone, IAEA, INDC(NDS)-0833, 2021).", "At Au the isomer shift comes out as −2.16 mm/s.", "By Löwdin's projections in the DFT code, Au's d orbitals hold 9.77 electrons, and dxy + dx²−y² − (dxz + dyz)/2 − dz² is +0.01, with z along the axis of Vzz. These counts move charge from anions to cations, so they compare only between sites with like neighbours, and to about 0.03 electron. A positive imbalance makes Vzz more positive, but uneven p orbitals, which aren't counted, often outweigh it.", "The isomer shift is against a source in Pt, from the density at the nucleus by a straight line that is fitted to the measured shifts of 12 sites. It misses those by nearly a fifth of their range, so the shift isn't given as a value."]}, "run_times": {"this_property": ["r²SCAN+rVV10 single point with electric field gradients (14 atoms, 5×5×5 k-mesh): 61 s on 4 vCPUs (Intel Xeon).", "r²SCAN+rVV10 single point (14 atoms, 5×5×5 k-mesh): 70 s on 4 vCPUs (AMD EPYC).", "Together these used 8.7 vCPU-minutes."]}}